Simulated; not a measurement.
{"defect": "a vacancy of O", "passivant": "2 H", "place": "1.7 Å into the amorphous Al₂O₃ from interface 1, monolayer WSe₂ under amorphous Al₂O₃", "stack": "amorphous Al₂O₃ on monolayer WSe₂", "series": ["the passivants of one O vacancy (at O147, a vacancy of O) in a stack of amorphous Al₂O₃ on monolayer WSe₂, by the passivant"], "model": "The clean cell has 220 atoms and is 13.2 × 11.4 Å in the plane. It repeats 6 Å of monolayer WSe₂ and 13 Å of amorphous Al₂O₃, with no vacuum. The periodic stack alternates unstrained monolayer WSe₂ with amorphous Al₂O₃, whose outermost O atoms are 11 Å apart, across van der Waals gaps. The oxide's faces have 2.7 H atoms per nm², in six hydroxyl groups and one water molecule that is bound to Al. The oxide was melted and quenched alone, between flat walls, on the learned potential NEP89, and then annealed on the learned potential PET-MAD, while a restraint kept the film from polarising along the normal. This one was chosen from 8 that r²SCAN+rVV10 relaxed, by their energies, gaps, built-in fields and odd coordinations. r²SCAN+rVV10 aged it by keeping whichever of 126 local disturbances lowered it, and relaxed its atoms and its period. It is one model of many possible local structures.", "method": "Plane-wave PAW DFT in our DFT code, with waves that fade out about a cutoff of 510 eV and end at 561, the one k-point (¼, ¼, ¼) and 0.01 eV of Gaussian smearing. The meta-GGA r²SCAN and the screened hybrid HSE06 each relaxed all the atoms, at a fixed lattice. In this stack r²SCAN has rVV10 and HSE06 has D3(BJ), and the others have no dispersion. In the model that corrects for periodic images, the sheet has its bulk crystal's permittivities over one layer's spacing, and a further 0.6 Å of vacuum, with smoothed edges, parts it from the insulator on each side. That width was fitted to the far atoms' potentials in 58 charged states of such stacks with glasses, and in five with h-BN. The learned potential PET-MAD, which knows no charge, relaxed 56 starts of the bare defect and 58 with the passivant, and proposed their forms. Rough neutral single points, and then the relaxed states' orbitals, suggested which charges could be stable with the Fermi level between about -1.6 and 3.1 eV on HSE06's scale below. No charge past ±4 was tried, nor past ±2 in a cell that differs from the clean one only by an O atom or an added H. r²SCAN relaxed the likeliest forms, and any that were built by rule, with the charge +2, +1 or 0 when bare and +4, +2, +1 or 0 with the passivant. In each charge that the bare defect or the passivated one held, it also relaxed any new form among the lowest two that another learned potential found from those forms and 32 or more distortions. For the bare and the passivated defect that search had two rounds, whose starts and forms are counted together, repeats included. The second had more and other distortions, and handed up to twice as many forms to r²SCAN. HSE06 relaxed the lowest of them, and further starts. Each charge's lowest state was then solved again with a free spin and a search for lower electronic states. A charge counts only if it stays at the defect, and its periodic images are removed by this study's own solution of Komsa and Pasquarello's model for layered dielectrics. The single points are only of the charges that HSE06 holds. So small a cell can't show a shallow level. A layer's band edges are calculated apart, in the same functional on a k-mesh, and lined up by the potential at its inner atoms. They are the bulk material's, and lack a thin layer's confinement, though a monolayer's are those of the lone sheet. A crystal's have r²SCAN's shift from spin–orbit coupling, which nothing else has, and a glass's lie in the tails of its bands. No energy has vibrations or temperature.", "known_errors": "Against 10 measured activation energies of H₂'s reaction with dangling bonds and of the H's loss, with zero-point terms, HSE06 was 0.35 eV off on average (16% of their size). That missed our marks, but beat predicting no change between like cases. The others' mean misses were: HISS 0.36 eV (17%), r²SCAN 0.39 eV (18%). At the Si and Ge of a channel, its barriers counted from H₂ in the gas were on average 0.33 eV too low (21%), and its energies to free an H atom 0.48 eV too high (18%). Some of the measured barriers count from H₂ dissolved in the oxide, which could move that first error by 0.1 eV (6%) either way. Those are all in Si, SiGe, SiC or SiO₂, and no other material's, passivant's or step's energy was checked. r²SCAN's anharmonic X–H stretches were on average 2.6% from 12 measured ones, some of them on free surfaces. That failed our check, as it did no better between like cases than predicting no change. Against 10 measured levels of dangling bonds at Si and SiC under SiO₂, HSE06 was 0.58 eV off on average (28% of the gap). That failed our check, as it did no better between like cases than predicting no change. On Si its +1/0 levels were on average 0.31 eV too low (28%), and its 0/−1 levels 0.13 eV too high (12%). On SiC those of a C adatom over a second-layer C, which may not be the measured centre, were 2.01 eV too high (62%). Against 46 measured levels of main-group defects in bulk crystals, placed in the middle of such stacks' channels, HSE06 gave a value for 43, and was 0.13 eV off on average (7% of the gap). That missed our marks, but beat predicting no change between like cases. Against 24 measured levels of transition metals placed likewise, HSE06 was 0.18 eV off on average (13% of the gap). That passed our check. Against 9 measured levels in insulators, which are less surely assigned, HSE06 gave a value for 7, and was 0.54 eV off on average (8% of the insulator's calculated gap), mostly too low. That missed our marks, but beat predicting no change between like cases. Against 36 measured valence offsets at insulators, HSE06 was 0.73 eV off on average (36% of their size), mostly too low. That missed our marks, but beat predicting no change between like cases. HSE06's isotropic hyperfine couplings were a median of 22% from 9 measured ones. That missed our marks, but beat predicting no change between like cases. A 4×4 k-mesh moved r²SCAN's formation energies of seven defects by up to 0.03 eV (about 1%) in a stack on Si that is 12 Å wide, and a Si vacancy's by 0.18 eV (about 5%) in one of 11 Å. The search for forms had one round unless the method says two, and it can miss a lower one, above all in a glass. After one round, a harder search put some charge over 0.1 eV lower in r²SCAN in 18 of 70 random defects, by 0.55 eV on average (19% of those formation energies) and up to 1.3. After two, a third round did so in 8 of 50 others, by 0.47 eV on average (23% of those formation energies) and up to 1.0. A state with fewer than two unpaired electrons had our DFT code's light search for lower electronic states, and its standard one lowered none of 180 such states. In 139 defects, VASP's r²SCAN levels on the same structures differed by 0.02 eV on average (0.8% of the first layer's HSE06 gap). In 73 cases drawn at random, a wider search from another seed found a passivated form over 0.1 eV lower in r²SCAN for 21, by up to 3.44 eV (74% of its binding energy). In 69 cases, VASP's r²SCAN binding energy on the same structures differed by 0.03 eV on average (0.5%).", "notes": ["In HSE06's charge +4 the passivant has left the vacancy's neighbours, and bonds only to O116 and O114. The stack's own O116 lies within 1.2 Å of the vacant site, so that charge's energies and levels aren't those of an open vacancy.", "The lone interstitial: In HSE06's charge +1 it brings the new bond O197–H221. In HSE06's charge −1 it brings the new bonds Al52–O200, Al74–H221, Al88–O153, Al88–H221 and Al100–O211.", "At a level outside the gap of monolayer WSe₂, one of the two charges would in time give its carrier to those bands. It stays at the defect here, since this thin cell's gap is wider or its own atoms hold it.", "Bare: In charge +2 the atoms ended in different forms in HSE06 and r²SCAN, so part of their difference is one of structure.", "Bare: No vacancy was annealed. An ionic glass can close up around an ionised one, so charge +2 may reach lower forms, which would raise its levels. In two bulk cells of amorphous IGZO, anneals gained 0.5 to 0.9 eV, though much of that may have been the glass's own ageing.", "Bare: The defect may have further levels in its own layer's wider gap, since a charge whose orbital lies in the bands of monolayer WSe₂ can't be kept on it here.", "With the passivant: In r²SCAN charge +4 lies 2.00 eV lower, by its relaxation alone, once the defect has moved to a site nearby, which isn't counted here.", "With the passivant: In HSE06 these atoms have left their sites in the clean stack, by up to 1.7 Å: in charge +2 and +1, Al106. The energies and levels of such a charge include that rearrangement.", "With the passivant: In HSE06's charge +4 the stack has rebonded well beyond the defect, and an atom over 5 Å away has moved by over 1 Å. Its energy and levels include that rearrangement.", "With the passivant: In HSE06's charge +4, +2 and +1 the whole sheet has slid along the film, as only so small a cell allows. That is in its energy.", "With the passivant: In HSE06 the far atoms' potential fits the model of charge +4 poorly, so its correction is less sure.", "With the passivant: The defect may have further levels in its own layer's wider gap, since a charge whose orbital lies in the bands of monolayer WSe₂ can't be kept on it here."], "conventions": "Edges, levels and orbitals count from each functional's own valence edge of monolayer WSe₂, where that layer comes nearest to the bare defect, though a lone interstitial inside that layer counts from the edge at its own place. A built-in field makes that edge vary with depth, which moves any energy that changes the charge. A binding energy is what it takes to remove the passivant, and a reaction energy is negative where passivation gives energy off. An energy at an edge or at mid-gap has the Fermi level there in monolayer WSe₂, and each defect in its lowest held charge. Atoms keep their numbers in the clean stack, added ones follow those, and z runs across the layers. Each near atom is at its periodic image nearest the defect, so a bond may cross the cell's edge. An IAO charge is an atom's charge in our DFT code's intrinsic atomic orbitals.", "band_edges_eV": {"HSE06": {"monolayer WSe₂": {"valence": 0.0, "conduction": 1.75}, "amorphous Al₂O₃": {"valence": -2.39, "conduction": 3.05}}, "HISS": {"monolayer WSe₂": {"valence": 0.0, "conduction": 1.82}, "amorphous Al₂O₃": {"valence": -2.98, "conduction": 3.53}}, "TASK": {"monolayer WSe₂": {"valence": 0.0, "conduction": 1.49}, "amorphous Al₂O₃": {"valence": -1.87, "conduction": 4.25}}, "r²SCAN": {"monolayer WSe₂": {"valence": 0.0, "conduction": 1.41}, "amorphous Al₂O₃": {"valence": -1.73, "conduction": 2.57}}}, "binding_energy_eV": {"against 2 free H atoms": {"with both in charge +2": {"HSE06": 6.34, "HISS": 6.26, "r²SCAN": 6.32}, "with both in charge +1": {"HSE06": 5.32, "HISS": 5.24, "r²SCAN": 5.21}, "with both in charge 0": {"HSE06": 5.01, "HISS": 4.86, "r²SCAN": 5.2}, "at the valence edge": {"HSE06": 6.34, "HISS": 6.26, "r²SCAN": 6.22}, "at mid-gap": {"HSE06": 5.01, "HISS": 4.9, "r²SCAN": 5.2}, "at the conduction edge": {"HSE06": 5.01, "HISS": 4.86, "r²SCAN": 5.2}}, "against 2 separate atoms of interstitial H, as found at one place 4.8 Å into the amorphous Al₂O₃": {"at the valence edge, where HSE06 gives that the charge +1": {"HSE06": 0.2, "r²SCAN": 0.62}, "at mid-gap, where HSE06 gives that the charge +1": {"HSE06": 0.62, "r²SCAN": 1.0}, "at the conduction edge, where HSE06 gives that the charge −1": {"HSE06": 1.6, "r²SCAN": 1.94}}}, "reaction_energy_at_mid-gap_eV": {"exchanging atoms with H₂ molecules": {"HSE06": -0.48, "HISS": -0.38, "r²SCAN": -0.53}}, "effect on the gap of monolayer WSe₂": {"bare, it has a deep level in the gap; with the passivant, it has a deep level in the gap": ["HSE06", "HISS", "TASK"], "bare, it is neutral across the gap; with the passivant, it has a deep level in the gap": ["r²SCAN"]}, "lowest_held_charges_as_the_Fermi_level_rises_through_that_gap": {"bare": {"HSE06": ["+2", "0"], "HISS": ["+2", "0"], "TASK": ["+2", "+1", "0"], "r²SCAN": ["0"]}, "passivated": {"HSE06": ["+2", "0"], "HISS": ["+2", "0"], "TASK": ["+2", "0"], "r²SCAN": ["+2", "0"]}}, "charge_transition_levels_eV": {"bare": {"+2/+1, which are never the lowest together in HSE06": {"HSE06": 0.37, "HISS": 0.52, "TASK": 0.13, "r²SCAN": 0.01}, "+2/0": {"HSE06": 0.14, "HISS": 0.23, "TASK": 0.26, "r²SCAN": -0.05}, "+1/0, which are never the lowest together in HSE06": {"HSE06": -0.08, "HISS": -0.06, "TASK": 0.39, "r²SCAN": -0.11}}, "passivated": {"+2/+1, which are never the lowest together in HSE06": {"HSE06": 1.39, "HISS": 1.54, "TASK": 1.44, "r²SCAN": 1.12}, "+2/0": {"HSE06": 0.81, "HISS": 0.93, "TASK": 0.47, "r²SCAN": 0.51}, "+1/0, which are never the lowest together in HSE06": {"HSE06": 0.23, "HISS": 0.32, "TASK": -0.51, "r²SCAN": -0.1}}}, "agreement_of_the_functionals": {"spread_of_the_binding_energy_at_mid-gap": "0.30 eV, or 6% of HSE06's binding energy", "all_give_the_reaction_with_the_elements_one_sign": true}, "bare_at_mid-gap_in_HSE06": [{"charge": "0", "net_spin_moment_mu_B": 0, "atoms": [{"atom": "Al106", "bonds_angstrom": {"O184": 1.819, "O116": 1.875, "O191": 2.026, "Al98": 2.618}, "bond_angles_degrees": [77.0, 84.0, 103.6, 113.5, 114.3, 141.7], "iao_charge": 0.85, "iao_charge_in_the_clean_stack": 1.32}, {"atom": "Al98", "bonds_angstrom": {"O193": 1.762, "O176": 1.788, "O128": 1.839, "Al106": 2.618}, "bond_angles_degrees": [90.0, 103.1, 103.5, 103.8, 110.5, 138.7], "iao_charge": 0.97, "iao_charge_in_the_clean_stack": 1.36}, {"atom": "Al92", "bonds_angstrom": {"O114": 1.698, "O208": 1.778, "O116": 1.802, "O115": 1.85}, "bond_angles_degrees": [94.0, 97.4, 109.5, 112.5, 112.7, 131.0], "iao_charge": 1.33, "iao_charge_in_the_clean_stack": 1.32}], "distances_across_the_defect_angstrom": {"Al106–Al98": 2.62, "Al106–Al92": 3.05, "Al98–Al92": 3.29}, "new_bonds_angstrom": {"Al98–Al106": 2.62}, "largest_move_of_a_host_atom_angstrom": {"within 5 Å": 0.42, "beyond": 0.34}, "localised_orbitals": [{"eV": -1.04, "spin": "both", "filling": 1.0, "share_on_the_near_atoms": 0.54, "largest_shares": {"Al106": 0.18, "Al98": 0.15, "O156": 0.05, "W23": 0.03}}], "included_correction_for_periodic_images_eV": 0.0}], "passivated_in_HSE06": [{"charge": "+4", "net_spin_moment_mu_B": 0, "atoms": [{"atom": "H221", "bonds_angstrom": {"O116": 0.977}, "iao_charge": 0.38}, {"atom": "H222", "bonds_angstrom": {"O114": 0.966}, "iao_charge": 0.4}, {"atom": "Al106", "bonds_angstrom": {"O184": 1.8, "O191": 1.801, "O116": 1.814, "O156": 1.836}, "bond_angles_degrees": [87.6, 89.0, 94.0, 121.3, 129.4, 130.9], "iao_charge": 1.35, "iao_charge_in_the_clean_stack": 1.32}, {"atom": "Al98", "bonds_angstrom": {"O193": 1.647, "O176": 1.708, "O128": 1.76, "O167": 1.921}, "bond_angles_degrees": [84.4, 88.7, 114.0, 116.2, 116.3, 124.1], "iao_charge": 1.33, "iao_charge_in_the_clean_stack": 1.36}, {"atom": "Al92", "bonds_angstrom": {"O208": 1.742, "O115": 1.871, "O170": 1.873, "O114": 1.905, "O116": 1.95}, "iao_charge": 1.34, "iao_charge_in_the_clean_stack": 1.32}, {"atom": "Al49", "bonds_angstrom": {"O207": 1.729, "O142": 1.781, "O188": 1.827, "O164": 1.845}, "bond_angles_degrees": [104.0, 106.5, 106.6, 112.5, 112.7, 113.7], "iao_charge": 1.35, "iao_charge_in_the_clean_stack": 1.33}, {"atom": "O192", "bonds_angstrom": {"Al96": 1.728, "Al78": 1.752, "Al105": 1.874}, "bond_angles_degrees": [109.4, 122.3, 125.6], "iao_charge": -0.89, "iao_charge_in_the_clean_stack": -0.89}, {"atom": "Al73", "bonds_angstrom": {"O180": 1.661, "O157": 1.76, "O128": 1.845, "O167": 1.943}, "bond_angles_degrees": [85.6, 110.1, 110.9, 112.3, 115.9, 117.5], "iao_charge": 1.37, "iao_charge_in_the_clean_stack": 1.32}], "distances_across_the_defect_angstrom": {"Al106–Al92": 3.47, "Al106–Al98": 3.88, "Al98–Al92": 4.1}, "new_bonds_angstrom": {"Al51–O175": 1.97, "Al77–O186": 2.17, "Al78–O192": 1.75, "Al88–O153": 1.93, "Al92–O170": 1.87, "Al98–O167": 1.92, "Al106–O156": 1.84, "O114–H222": 0.97, "O116–H221": 0.98}, "broken_bonds_angstrom": {"Al49–O192": 2.97, "Al73–O176": 2.81, "Al78–O116": 3.12, "Al88–O135": 2.34, "Al96–O170": 3.33, "Al100–O142": 2.56, "Al107–O164": 2.67, "Al109–O191": 2.79}, "largest_move_of_a_host_atom_angstrom": {"within 5 Å": 1.36, "beyond": 1.0}, "included_correction_for_periodic_images_eV": 1.53}, {"charge": "+2", "net_spin_moment_mu_B": 0, "atoms": [{"atom": "H221", "bonds_angstrom": {"Al106": 1.782, "Al98": 1.864}, "bond_angles_degrees": [99.5], "iao_charge": -0.25}, {"atom": "H222", "bonds_angstrom": {"O116": 0.973}, "iao_charge": 0.37}, {"atom": "Al106", "bonds_angstrom": {"O176": 1.766, "H221": 1.782, "O156": 1.832, "O184": 1.839}, "bond_angles_degrees": [80.5, 86.6, 89.5, 100.3, 159.7, 167.8], "iao_charge": 1.21, "iao_charge_in_the_clean_stack": 1.32}, {"atom": "Al98", "bonds_angstrom": {"O193": 1.752, "O128": 1.773, "O176": 1.806, "H221": 1.864, "O114": 1.912}, "iao_charge": 1.24, "iao_charge_in_the_clean_stack": 1.36}, {"atom": "Al92", "bonds_angstrom": {"O114": 1.745, "O208": 1.771, "O116": 1.773, "O115": 1.806}, "bond_angles_degrees": [89.7, 98.6, 101.7, 107.5, 128.1, 135.8], "iao_charge": 1.38, "iao_charge_in_the_clean_stack": 1.32}, {"atom": "Al63", "bonds_angstrom": {"O182": 1.687, "O156": 1.793, "O157": 1.8, "O152": 1.849}, "bond_angles_degrees": [97.3, 104.8, 110.1, 110.9, 114.0, 118.5], "iao_charge": 1.38, "iao_charge_in_the_clean_stack": 1.33}, {"atom": "O176", "bonds_angstrom": {"Al106": 1.766, "Al98": 1.806, "Al73": 1.983}, "bond_angles_degrees": [92.7, 102.4, 155.0], "iao_charge": -0.92, "iao_charge_in_the_clean_stack": -0.89}, {"atom": "Al74", "bonds_angstrom": {"O167": 1.753, "O197": 1.764, "O200": 1.839, "O152": 1.869}, "bond_angles_degrees": [88.1, 91.1, 104.6, 110.9, 123.2, 140.9], "iao_charge": 1.37, "iao_charge_in_the_clean_stack": 1.32}], "distances_across_the_defect_angstrom": {"Al106–Al98": 2.78, "Al98–Al92": 2.91, "Al106–Al92": 4.28}, "new_bonds_angstrom": {"Al88–O153": 1.99, "Al98–O114": 1.91, "Al98–H221": 1.86, "Al106–O156": 1.83, "Al106–O176": 1.77, "Al106–H221": 1.78, "O116–H222": 0.97}, "broken_bonds_angstrom": {"Al63–O176": 2.78, "Al74–O176": 3.29, "Al106–O116": 3.9, "Al106–O191": 3.25}, "largest_move_of_a_host_atom_angstrom": {"within 5 Å": 1.71, "beyond": 1.24}, "included_correction_for_periodic_images_eV": 0.46}, {"charge": "+1", "net_spin_moment_mu_B": 1, "atoms": [{"atom": "H221", "bonds_angstrom": {"Al98": 1.682, "Al106": 1.792}, "bond_angles_degrees": [132.1], "iao_charge": -0.24}, {"atom": "H222", "bonds_angstrom": {"O116": 0.975}, "iao_charge": 0.36}, {"atom": "Al106", "bonds_angstrom": {"H221": 1.792, "O184": 1.798, "O156": 1.808, "Se30": 2.642}, "bond_angles_degrees": [85.5, 90.1, 107.2, 112.2, 122.0, 127.7], "iao_charge": 0.83, "iao_charge_in_the_clean_stack": 1.32}, {"atom": "Al98", "bonds_angstrom": {"H221": 1.682, "O193": 1.713, "O176": 1.772, "O128": 1.781}, "bond_angles_degrees": [94.2, 101.0, 107.3, 113.8, 117.6, 118.1], "iao_charge": 1.25, "iao_charge_in_the_clean_stack": 1.36}, {"atom": "Al92", "bonds_angstrom": {"O114": 1.691, "O208": 1.783, "O116": 1.786, "O115": 1.822}, "bond_angles_degrees": [88.6, 101.9, 105.6, 112.0, 120.9, 129.6], "iao_charge": 1.37, "iao_charge_in_the_clean_stack": 1.32}, {"atom": "Al104", "bonds_angstrom": {"O209": 1.779, "O210": 1.788, "O183": 1.819, "O201": 1.839}, "bond_angles_degrees": [83.3, 101.5, 101.9, 103.0, 113.5, 146.1], "iao_charge": 1.36, "iao_charge_in_the_clean_stack": 1.34}, {"atom": "O138", "bonds_angstrom": {"Al75": 1.774, "Al102": 1.863, "Al95": 1.903}, "bond_angles_degrees": [101.2, 122.5, 124.2], "iao_charge": -0.9, "iao_charge_in_the_clean_stack": -0.87}, {"atom": "O116", "bonds_angstrom": {"H222": 0.975, "Al92": 1.786, "Al78": 1.824}, "bond_angles_degrees": [109.2, 120.4, 127.5], "iao_charge": -0.8, "iao_charge_in_the_clean_stack": -0.92}], "distances_across_the_defect_angstrom": {"Al106–Al98": 3.17, "Al98–Al92": 3.47, "Al106–Al92": 4.5}, "new_bonds_angstrom": {"Se30–Al106": 2.64, "Al98–H221": 1.68, "Al106–O156": 1.81, "Al106–H221": 1.79, "O116–H222": 0.98}, "broken_bonds_angstrom": {"Al104–O138": 2.53, "Al106–O116": 3.56, "Al106–O191": 3.46}, "largest_move_of_a_host_atom_angstrom": {"within 5 Å": 1.7, "beyond": 1.18}, "hirshfeld_spins": {"Al106": 0.31, "W1": 0.18, "Se30": 0.08, "W42": 0.06}, "hyperfine_couplings_MHz": [{"atom": "Al106", "isotope": "Al-27", "isotropic": 993.9, "principal_values": [968.1, 969.6, 1044.0]}, {"atom": "Se30", "isotope": "Se-77", "isotropic": 858.0, "principal_values": [801.5, 871.8, 900.7]}, {"atom": "Al98", "isotope": "Al-27", "isotropic": 103.0, "principal_values": [97.1, 97.2, 114.6]}, {"atom": "H221", "isotope": "H-1", "isotropic": 26.3, "principal_values": [18.2, 19.5, 41.2]}], "localised_orbitals": [{"eV": 0.56, "spin": "up", "filling": 1.0, "share_on_the_near_atoms": 0.46, "largest_shares": {"Al106": 0.27, "W1": 0.12, "Se30": 0.08, "H221": 0.08}}], "included_correction_for_periodic_images_eV": 0.16}, {"charge": "0", "net_spin_moment_mu_B": 0, "atoms": [{"atom": "H221", "bonds_angstrom": {"Al106": 1.639, "Al98": 1.766}, "bond_angles_degrees": [101.8], "iao_charge": -0.22}, {"atom": "H222", "bonds_angstrom": {"Al106": 1.705, "Al98": 1.848}, "bond_angles_degrees": [96.1], "iao_charge": -0.21}, {"atom": "Al106", "bonds_angstrom": {"H221": 1.639, "H222": 1.705, "O184": 1.815, "O116": 2.009, "O156": 2.144}, "iao_charge": 1.0, "iao_charge_in_the_clean_stack": 1.32}, {"atom": "Al98", "bonds_angstrom": {"O193": 1.759, "H221": 1.766, "O176": 1.813, "O128": 1.816, "H222": 1.848}, "iao_charge": 1.16, "iao_charge_in_the_clean_stack": 1.36}, {"atom": "Al92", "bonds_angstrom": {"O114": 1.713, "O208": 1.77, "O116": 1.789, "O115": 1.851}, "bond_angles_degrees": [95.8, 100.4, 107.5, 110.1, 118.5, 123.8], "iao_charge": 1.34, "iao_charge_in_the_clean_stack": 1.32}, {"atom": "O191", "bonds_angstrom": {"Al78": 1.765, "Al110": 1.83, "Al109": 1.884}, "bond_angles_degrees": [89.3, 114.9, 155.6], "iao_charge": -0.91, "iao_charge_in_the_clean_stack": -0.87}], "distances_across_the_defect_angstrom": {"Al106–Al98": 2.64, "Al98–Al92": 3.15, "Al106–Al92": 3.26}, "new_bonds_angstrom": {"Al98–H221": 1.77, "Al98–H222": 1.85, "Al106–O156": 2.14, "Al106–H221": 1.64, "Al106–H222": 1.71}, "broken_bonds_angstrom": {"Al106–O191": 2.73}, "largest_move_of_a_host_atom_angstrom": {"within 5 Å": 0.75, "beyond": 0.32}, "included_correction_for_periodic_images_eV": 0.0, "near_atoms_angstrom": {"H222": [-0.23, 0.45, -0.97], "H221": [0.43, -0.16, 1.09], "Al106": [1.17, -0.32, -0.37], "Al98": [-0.98, 0.81, 0.68], "O116": [0.28, -2.12, -0.43], "O176": [-0.03, 2.27, 1.17], "O156": [2.14, 1.57, -0.08], "Al92": [-1.42, -2.25, 0.1], "O114": [-2.57, -0.98, -0.04], "O193": [-1.59, 0.27, 2.24], "O128": [-2.26, 1.9, -0.02], "O184": [2.9, -0.83, -0.55], "O208": [-1.05, -2.45, 1.82], "O191": [2.21, -1.98, 1.54], "Al94": [-0.78, -1.16, 3.1], "Al78": [1.21, -3.18, 0.71], "O174": [0.9, -0.58, 3.4], "Se30": [1.43, -0.36, -3.44], "Se18": [-1.88, -0.36, -3.45], "Al110": [2.62, -0.77, 2.85], "Se33": [-0.23, 2.51, -3.43], "Al109": [3.59, -2.31, 0.3], "O115": [-2.43, -3.68, -0.5]}}], "hydrogen's_vibrations_in_r²SCAN": {"charge": "0", "harmonic_modes_of_its_H_with_all_other_atoms_held_per_cm": [725, 888, 1019, 1388, 1538, 1795], "their_zero_point_energy_eV": {"H": 0.456, "D": 0.322}}, "higher_forms_with_the_passivant": {"charge +4": {"r²SCAN": [{"eV_higher": 1.44, "net_spin_moment_mu_B": 0, "new_bonds_angstrom": {"Se30–Al106": 2.4, "Al88–O153": 1.96, "Al96–O198": 2.26, "Al98–O114": 1.97, "Al106–O156": 1.77, "O156–H221": 1.02, "O191–H222": 0.98}, "broken_bonds_angstrom": {"Al49–O164": 2.69, "Al63–O156": 3.28, "Al73–O176": 2.57, "Al74–O176": 2.95, "Al105–O198": 2.38, "Al106–O191": 2.87, "Al109–O191": 2.98}}, {"eV_higher": 1.52, "net_spin_moment_mu_B": 0, "new_bonds_angstrom": {"Se30–Al106": 2.48, "Al51–O175": 1.89, "Al77–O186": 2.12, "Al88–O153": 2.08, "Al92–O170": 1.93, "Al98–O114": 1.94, "Al106–O156": 1.81, "O191–H221": 0.99, "O208–H222": 0.99}, "broken_bonds_angstrom": {"Al51–O172": 2.5, "Al96–O170": 3.42, "Al100–O142": 2.97, "Al106–O191": 3.16, "Al109–O191": 2.8}}]}, "charge +2": {"r²SCAN": [{"eV_higher": 0.22, "net_spin_moment_mu_B": 0, "new_bonds_angstrom": {"Al69–O163": 2.27, "Al88–O153": 2.19, "Al98–Al106": 2.63, "O114–H221": 0.98, "O156–H222": 0.98}, "broken_bonds_angstrom": {"Al100–O142": 2.68}}, {"eV_higher": 0.28, "net_spin_moment_mu_B": 0, "new_bonds_angstrom": {"Se30–Al106": 2.51, "Al98–H221": 1.8, "Al106–O156": 1.77, "Al106–H221": 1.68, "O116–H222": 0.98}, "broken_bonds_angstrom": {"Al104–O138": 2.53, "Al106–O116": 3.45, "Al106–O191": 3.31}}, {"eV_higher": 0.32, "net_spin_moment_mu_B": 0, "new_bonds_angstrom": {"Al51–O175": 1.88, "Al88–O153": 2.09, "Al98–H222": 1.63, "Al106–O156": 2.02, "Al106–H222": 1.72, "O114–H221": 0.98}, "broken_bonds_angstrom": {"Al51–O172": 2.51, "Al100–O142": 2.54}}, {"eV_higher": 0.35, "net_spin_moment_mu_B": 0, "new_bonds_angstrom": {"Al78–O192": 1.93, "Al88–O153": 2.07, "Al98–O114": 2.15, "Al98–H222": 1.74, "Al106–O156": 1.86, "Al106–H222": 1.65, "O116–H221": 0.98}, "broken_bonds_angstrom": {"Al49–O192": 2.56, "Al100–O142": 2.42, "Al106–O116": 2.63, "Al109–O191": 2.45}}, {"eV_higher": 0.66, "net_spin_moment_mu_B": 0, "new_bonds_angstrom": {"Al78–O192": 1.84, "Al88–O153": 2.17, "Al98–Al106": 2.64, "O116–H222": 0.99, "O156–H221": 0.98}, "broken_bonds_angstrom": {"Al49–O192": 2.71, "Al100–O142": 2.78}}, {"eV_higher": 1.22, "net_spin_moment_mu_B": 0, "new_bonds_angstrom": {"Se30–Al106": 2.74, "Al88–O153": 2.15, "Al98–Al106": 2.62, "Al106–O156": 1.83, "O116–H221": 0.98, "O193–H222": 0.98}, "broken_bonds_angstrom": {"Al49–O164": 2.49, "Al95–O193": 2.6, "Al104–O138": 2.56, "Al106–O116": 3.39, "Al106–O191": 3.22}}, {"eV_higher": 2.0, "net_spin_moment_mu_B": 0, "new_bonds_angstrom": {"Al51–O175": 2.08, "Al88–O153": 1.92, "Al98–Al106": 2.55, "O128–H222": 0.98, "O193–H221": 0.97}, "broken_bonds_angstrom": {"Al88–O135": 2.42, "Al104–O138": 2.53, "Al111–O183": 2.51}}]}, "charge +1": {"HSE06": [{"eV_higher": 0.05, "net_spin_moment_mu_B": 1, "new_bonds_angstrom": {"Al78–O208": 2.27, "Al88–O153": 1.99, "Al92–H221": 1.78, "Al96–O198": 2.29, "Al98–O114": 1.92, "Al98–H221": 1.71, "Al106–O156": 1.83, "Al106–O176": 1.77, "O116–H222": 0.97}, "broken_bonds_angstrom": {"Al49–O164": 2.48, "Al63–O176": 3.0, "Al74–O176": 3.49, "Al106–O116": 4.29, "Al106–O191": 3.57}}], "r²SCAN": [{"eV_higher": 0.08, "net_spin_moment_mu_B": 1, "new_bonds_angstrom": {"Al88–O153": 1.99, "Al92–H221": 1.8, "Al98–O114": 1.92, "Al98–H221": 1.72, "Al106–O156": 1.83, "Al106–O176": 1.77, "O116–H222": 0.98}, "broken_bonds_angstrom": {"Al49–O164": 2.5, "Al63–O176": 2.99, "Al74–O176": 3.45, "Al88–O135": 2.29, "Al106–O116": 4.29, "Al106–O191": 3.55}}, {"eV_higher": 0.25, "net_spin_moment_mu_B": 1, "new_bonds_angstrom": {"Al98–O114": 1.99, "Al98–H221": 1.7, "Al106–O156": 1.85, "Al106–O176": 1.92, "Al106–H221": 1.88, "O116–H222": 0.98}, "broken_bonds_angstrom": {"Al63–O176": 2.73, "Al73–O176": 2.47, "Al74–O200": 3.15, "Al104–O138": 2.46, "Al106–O116": 3.87, "Al106–O191": 3.38}}]}, "charge 0": {"r²SCAN": [{"eV_higher": 1.21, "net_spin_moment_mu_B": 0, "new_bonds_angstrom": {"Al78–O208": 2.16, "Al92–H222": 1.61, "Al98–O114": 2.02, "Al98–H221": 1.66, "Al106–O156": 2.07, "Al106–H221": 1.69}, "broken_bonds_angstrom": {"Al104–O138": 2.45}}, {"eV_higher": 1.28, "net_spin_moment_mu_B": 0, "new_bonds_angstrom": {"Se30–Al106": 2.69, "Al98–H221": 1.65, "Al106–O156": 1.86, "Al106–H221": 1.91, "O116–H222": 0.98}, "broken_bonds_angstrom": {"Al104–O138": 2.48, "Al106–O116": 3.6, "Al106–O191": 3.58}}]}}, "run_times": ["r²SCAN relaxation in our DFT code, 26 runs (220 to 221 atoms): 133 to 722 s each on 16 vCPUs (AMD EPYC, Intel Xeon).", "search of the defect's forms with the learned potential PET-MAD, 6 runs (219 to 221 atoms): 217 to 435 s each on 16 vCPUs (AMD EPYC, Intel Xeon).", "r²SCAN single point with a search for lower states in our DFT code, 3 runs (220 to 221 atoms): 331 to 462 s each on 16 vCPUs (AMD EPYC, Intel Xeon).", "r²SCAN rough single points on the proposed forms in our DFT code, 15 runs (219 to 221 atoms): 57 to 139 s each on 16 vCPUs (AMD EPYC, AMD EPYC 9755, Intel Xeon, Intel Xeon 6975P-C).", "r²SCAN relaxation in our DFT code, 50 runs (219 to 221 atoms): 15 to 39 s each on one H100.", "relaxations with a learned potential, and not DFT, 17 runs (219 to 221 atoms): 8 to 20 s each on one shared H100.", "r²SCAN single point with a search for lower states in our DFT code, 7 runs (219 to 221 atoms): 14 to 20 s each on one H100.", "HSE06 relaxation in our DFT code (220 atoms): 34 s on one H200.", "HSE06 single point with a search for lower states in our DFT code, 3 runs (220 to 221 atoms): 37 to 45 s each on one H200.", "HSE06 relaxation in our DFT code, 9 runs (219 to 221 atoms): 19 to 45 s each on one H100.", "HSE06 single point with a search for lower states in our DFT code, 7 runs (219 to 221 atoms): 40 to 49 s each on one H100.", "HISS single point with a search for lower states in our DFT code, 8 runs (219 to 221 atoms): 61 to 72 s each on one H100.", "TASK single point with a search for lower states in our DFT code, 7 runs (219 to 221 atoms): 15 to 23 s each on one H100.", "TASK single point with a search for lower states in our DFT code (220 atoms): 304 s on 16 vCPUs (AMD EPYC).", "r²SCAN displacements of hydrogen in our DFT code (221 atoms): 478 s on 16 vCPUs (AMD EPYC 9755).", "HSE06 relaxation in our DFT code, 3 runs (221 atoms): 468 to 592 s each on 16 vCPUs (AMD EPYC)."]}